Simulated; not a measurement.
{"formula": "PtGeS", "space_group": "Pca2_1", "property": "band gap under pressure", "method": {"name": "r²SCAN, from cells of slightly less and more volume with the shape and atoms relaxed, at 0 K", "program": "dft", "known_error": "In our tests of r²SCAN on nine mostly stiff crystals without moments, the gap's dE/d ln V was on average 1.0 eV from the measured one and its dE/dP 7 meV per GPa, though a soft crystal's error per GPa can be many times that."}, "notes": ["The slopes leave out spin–orbit coupling, which can change them."], "values": {"gap_slope_with_pressure_meV_per_GPa": 27.0, "gap_slope_with_log_volume_eV": -3.98, "least_direct_gap_slope_with_log_volume_eV": -4.56, "hydrostatic_bulk_modulus_GPa": 147}, "structure": {"cell": {"a": 5.896, "b": 5.936, "c": 5.868}, "sites": [["Pt", "4a", 0.003, 0.2498, 0], ["Ge", "4a", 0.1132, 0.1317, 0.3864], ["S", "4a", 0.1136, 0.637, 0.1109]], "relaxed_in": "r²SCAN", "starting_structure": "a calculated one from the Materials Project"}, "ground_state": {"method": "r²SCAN", "program": "dft", "energy_above_hull_meV_per_atom": 0, "band_gap_eV": 1.04, "band_gap_with_spin_orbit_eV": 1.05, "magnetic_order": "none"}, "notes_on_the_results": {"notes": ["With 2% less and more volume (steps of 0.02 in ln V), and the shape and atoms relaxed, the pressure changes by +3.10 and −2.79 GPa, which is a bulk modulus of 147 GPa. Each 1% of volume changes a by 0.33%, b by 0.34% and c by 0.33%.", "The r²SCAN gap changes by +81 meV when squeezed and by −79 meV when stretched, so dE/d ln V is −3.98 eV and dE/dP is 27.0 meV per GPa.", "The least direct gap changes by +92 meV when squeezed and by −90 meV when stretched, so its dE/d ln V is −4.56 eV and its dE/dP is 31.0 meV per GPa.", "The remaining notes are on the crystal's structure and ground state.", "At its size, the gap in r²SCAN is typically 20 to 40% too narrow, by our tests, and can be under half the real one."]}, "run_times": {"this_property": ["r²SCAN relaxation in a fixed cell, 6 runs (12 atoms, 200 k-points): from 10 s (1 step) to 20 s (4 steps) on 16 vCPUs (AMD EPYC), summing to 92 s.", "r²SCAN single point with band energies, 3 runs (12 atoms, 54 k-points, bands at 47 k-points): 20 to 23 s each on 4 vCPUs (AMD EPYC), summing to 66 s.", "Together these used 29 vCPU-minutes."]}}